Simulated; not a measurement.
{"formula": "TiV4Mo3", "space_group": "P4/mmm", "property": "orbital make-up of the electronic states", "method": {"name": "r²SCAN, with Löwdin's projections of the states", "program": "our DFT code", "known_error": "In our tests on 61 crystals, our DFT code and VASP agreed within 0.05 eV on a centre and 1 point on a share nine times in ten, but another choice of orbitals often changes a share by 10 to 60% of itself, and typically moves a centre by 0.1 eV, or by 0.3 for an early metal's d and 0.7 for a metal's p."}, "notes": ["Our DFT code projects the states on free atoms' orbitals, made orthogonal by Löwdin's method, and our own script averages over energy, so counts and shares are approximate.", "A shell's centre is the mean energy of the middle 80% of its filled states, over all its element's atoms, and its marks are the means around their 10% and 90% points. Its count includes its share of the bonds, so a formally empty shell has one too.", "Energies are from the Fermi level, and states are counted down to −17 eV. A shell may have gaps between its marks, so its centre is a mean and needn't be a level. Weight in a distant band can pull a mark far out, and the centre too.", "Densities of states are of both spins, and are converged to about 5%, except beside narrow peaks and in dips. Those at the Fermi level are averaged over about 0.1 eV, so beside a steep edge they take in its tail.", "The rest of the states lies in shells that aren't named, such as most elements' outer s, or in no orbital, as between the atoms. Most metals' empty p shells aren't projected on, so their neighbours' counts and shares take in part of that weight."], "caution": "The crystal's structure or ground state is in some doubt; see the notes after the results.", "structure": {"cell": {"a": 4.347, "c": 6.152}, "sites": [["Ti", "1a", 0, 0, 0], ["V", "4i", 0, 0.5, 0.2565], ["Mo", "1b", 0, 0, 0.5], ["Mo", "1c", 0.5, 0.5, 0], ["Mo", "1d", 0.5, 0.5, 0.5]], "relaxed_in": "r²SCAN", "starting_structure": "a calculated one from the Alexandria database"}, "values": {"filled_shells": {"Ti 3d": {"electrons_per_atom": 2.9, "centre_eV": -1.47, "lower_mark_eV": -3.2, "upper_mark_eV": -0.3}, "V 3d": {"electrons_per_atom": 3.9, "centre_eV": -1.51, "lower_mark_eV": -3.3, "upper_mark_eV": -0.3}, "Mo 4d": {"electrons_per_atom": 5.4, "centre_eV": -2.11, "lower_mark_eV": -3.7, "upper_mark_eV": -0.6}}, "states_at_the_fermi_level_per_eV_per_atom": 0.96, "mean_states_per_eV_per_atom_in_ranges_from_the_fermi_level": {"−1.5 to 0 eV": 1.37, "−0.3 to 0 eV": 1.24, "0 to 0.3 eV": 0.88, "0 to 1.5 eV": 0.68}, "shares_at_the_fermi_level_percent": {"V 3d": 51, "Mo 4d": 19, "Ti 3d": 14, "the rest": 16}, "states_at_the_fermi_level_per_eV_per_atom_of_its_element": {"Ti 3d": 1.06, "V 3d": 0.97, "Mo 4d": 0.49}}, "ground_state": {"method": "r²SCAN", "program": "our DFT code", "energy_above_hull_meV_per_atom": 36, "magnetic_order": "ferromagnetic"}, "notes_on_the_results": {"notes": ["Within 1.5 eV of the Fermi level the density of states, per eV and atom and averaged over about 0.1 eV, is highest (1.69) at −0.55 eV. Within 1.5 eV of the Fermi level it is lowest (0.43) at +1.00 eV.", "The remaining notes are on the crystal's structure and ground state.", "DFT often gives a metal weak moments that the real one lacks, so this one's may not be real."]}, "run_times": {"this_property": ["Our DFT code, r²SCAN single point with density of states (8 atoms, 384 k-points, 2,475-point k-mesh for the density of states, spin-polarised): 30 s on 16 vCPUs (AMD EPYC)."]}}